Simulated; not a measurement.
{"formula": "AuSb2Xe2F12", "space_group": "P-1", "property": "electric field gradients and quadrupole couplings", "method": {"name": "r²SCAN+rVV10", "program": "dft", "known_error": "These runs use the DFT code's usual PAW data, as the ground state did."}, "notes": ["The gradients are for atoms at rest. Vzz is the tensor's principal value of largest size. A coupling is the size of eQVzz/h, for the isotope's tabulated quadrupole moment Q (Stone, IAEA, INDC(NDS)-0833, 2021). A site's number counts its element's sites in the structure's order.", "Spin–orbit coupling is left out, which can move the gradients at and beside Au, Sb and Xe. In our tests it moved some heavy elements' by next to nothing, and Bi's in Bi₂Se₃ by over half.", "The gradients are those of the magnetic state, whose order, uneven filling of the orbitals or slight distortion can give a site a gradient or an asymmetry that the structure's symmetry forbids. Where it makes a site's atoms differ, the largest is given. An NQR line leaves out the hyperfine field of that order, which would split it.", "The remaining notes are on the crystal's structure and ground state.", "Without a U, the gap in r²SCAN+rVV10 of a compound with moments on an open d shell can be several times too narrow.", "r²SCAN+rVV10 can choose the wrong magnetic order, or give one to a crystal that really has none."], "caution": "The crystal's structure or ground state is in some doubt; see the notes after the results.", "values": {"sites": {"Au": {"Vzz_1e21_V_per_m2": -15.0, "asymmetry": 0.8, "Vzz_axis": "at 89° to its shortest bond (to F)", "isotope": "197Au", "quadrupole_coupling_size_MHz": 198, "highest_NQR_line_MHz": 109}, "Sb": {"Vzz_1e21_V_per_m2": 9.83, "asymmetry": 0.1, "isotope": "121Sb", "quadrupole_coupling_size_MHz": 129, "highest_NQR_line_MHz": 38.6}, "Xe": {"Vzz_1e21_V_per_m2": 74.9, "asymmetry": 0.08, "isotope": "131Xe", "quadrupole_coupling_size_MHz": 207, "highest_NQR_line_MHz": 103}, "F1": {"Vzz_1e21_V_per_m2": 15.7, "asymmetry": 0.1}, "F2": {"Vzz_1e21_V_per_m2": 16.0, "asymmetry": 0.09}, "F3": {"Vzz_1e21_V_per_m2": 15.6, "asymmetry": 0.06}, "F4": {"Vzz_1e21_V_per_m2": 16.0, "asymmetry": 0.46}, "F5": {"Vzz_1e21_V_per_m2": 15.3, "asymmetry": 0.09}, "F6": {"Vzz_1e21_V_per_m2": 16.8, "asymmetry": 0.05}}}, "structure": {"cell": {"a": 5.111, "b": 7.622, "c": 7.81, "alpha": 93.03, "beta": 89.8, "gamma": 100.1}, "sites": [["Au", "1a", 0, 0, 0], ["Sb", "2i", 0.4495, 0.6965, 0.7503], ["Xe", "2i", 0.0561, 0.7994, 0.2724], ["F", "2i", 0.1405, 0.6531, 0.8851], ["F", "2i", 0.2215, 0.2347, 0.3573], ["F", "2i", 0.277, 0.5844, 0.5517], ["F", "2i", 0.3776, 0.1726, 0.0385], ["F", "2i", 0.3584, 0.9189, 0.7014], ["F", "2i", 0.4493, 0.5132, 0.1804]], "relaxed_in": "r²SCAN+rVV10", "starting_structure": "a calculated one from the Materials Project"}, "ground_state": {"method": "r²SCAN+rVV10", "program": "dft", "energy_above_hull_meV_per_atom": 0, "magnetic_order": "antiferromagnetic"}, "notes_on_the_results": {"notes": ["By Löwdin's projections in the DFT code, Au's d orbitals hold 9.39 electrons, and dxy + dx²−y² − (dxz + dyz)/2 − dz² is −0.49, with z along the axis of Vzz. These counts move charge from anions to cations, so they compare only between sites with like neighbours, and to about 0.03 electron. A positive imbalance makes Vzz more positive, but uneven p orbitals, which aren't counted, often outweigh it.", "The gradient at Au is less sure than the known error says. Those of linear gold(I) were 11 to 38% too small, and those of square-planar gold(III) up to 1.9 mm/s off, most of all where the measured one is near zero.", "The remaining notes are on the crystal's structure and ground state.", "The crystal's relaxation moved far from the starting structure."]}, "run_times": {"this_property": ["r²SCAN+rVV10 single point with electric field gradients (34 atoms, 80 k-points, spin-polarised): 3.3 min on 16 vCPUs (Intel Xeon).", "r²SCAN+rVV10 single point (34 atoms, 80 k-points, spin-polarised): 3.2 min on 16 vCPUs (Intel Xeon).", "Together these used 1.7 vCPU-hours."]}}